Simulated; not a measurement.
{"formula": "CsRbPdF4", "space_group": "Pmmm", "property": "relaxed structure and formation energy", "method": {"name": "r²SCAN", "program": "dft", "known_error": "On oxides and halides in our tests, it missed measured formation enthalpies by 0.07 eV per atom and volumes by 1% on average. Its competing phases and elements may have used any of our builds. Put on one zero, their energies agreed within 0.13 meV per atom in nine of ten, but about one magnetic run in fifty ended in another state."}, "notes": ["A learned potential took the relaxation's first steps, and DFT finished it. No distortion of lower symmetry was looked for, except any that an order of spins or orbitals brings, so the crystal may be unstable against one.", "The hull is built from a list of measured and predicted phases of these elements, in the same method. Most of those were relaxed by a learned potential and then loosely by DFT, which in a few left the potential's cell as it was.", "In our tests the cohesive energies of 22 transition metals missed by 0.4 eV per atom on average, and a compound carries its elements' errors in proportion.", "The formation energy is relative to bcc Cs, bcc Rb, fcc Pd (ferromagnetic in r²SCAN, unlike the real metal; the moments lower that metal by about 10 meV per Pd atom) and F₂ molecules.", "Our list of phases has no other structure of this formula, so none was compared.", "In our tests on compounds of Rh, Ir, Pd, Pt or Au with oxygen or a halogen, the gap in r²SCAN was typically 30 to 50% narrower than HSE06's, which may itself be too wide."], "structure": {"cell": {"a": 3.821, "b": 6.249, "c": 6.649}, "sites": [["Cs", "1a", 0, 0, 0], ["Rb", "1g", 0, 0.5, 0.5], ["Pd", "1d", 0.5, 0, 0.5], ["F", "4v", 0.5, 0.2252, 0.2924]], "relaxed_in": "r²SCAN", "before_relaxation": {"source": "a calculated one from the Open Quantum Materials Database", "space_group": "Pmmm", "cell": {"a": 3.729, "b": 6.055, "c": 6.355}, "sites": [["Cs", "1a", 0, 0, 0], ["Rb", "1g", 0, 0.5, 0.5], ["Pd", "1d", 0.5, 0, 0.5], ["F", "4v", 0.5, 0.2357, 0.2815]]}}, "values": {"formation_energy_eV_per_atom": -2.379, "energy_above_hull_meV_per_atom": 2, "cohesive_energy_eV_per_atom": 3.67, "band_gap_eV": 2.2, "gap_is_direct": true, "least_direct_gap_eV": 2.2, "density_g_per_cm3": 4.19, "volume_Å3_per_atom": 22.68, "magnetic_order": "none", "dimensions_of_bonding": 3, "is_polar": false, "nearest_neighbours_Å": {"Pd–F": 1.97, "Rb–F": 2.92, "Cs–F": 3.07}, "neighbours": {"Cs": "8 F at 3.07 Å [distorted CsF₈ cube]", "Rb": "8 F at 2.92 Å [distorted RbF₈ cube]", "Pd": "4 F at 1.97 Å [PdF₄ square]", "F": "1 Pd at 1.97 Å, 2 Rb at 2.92 Å and 2 Cs at 3.07 Å"}, "shortest_distances_of_other_pairs_Å": {"Rb–Pd": 3.66, "Cs–Cs": 3.82, "Rb–Rb": 3.82, "Pd–Pd": 3.82, "Cs–Pd": 3.83}, "lowest_mixture_of_other_formulas": [{"formula": "Cs2PdF4", "space_group": "P4/mmm", "share_of_atoms": 0.5, "formation_energy_eV_per_atom": -2.384, "structure_is_from": "OQMD"}, {"formula": "Rb2PdF4", "space_group": "P4/mmm", "share_of_atoms": 0.5, "formation_energy_eV_per_atom": -2.378, "structure_is_from": "OQMD"}], "energy_above_that_mixture_meV_per_atom": 2}, "notes_on_the_results": {"notes": ["No moments survive from a start with parallel spins.", "The band gap is direct, at the zone-boundary point k = (0.5, 0.5, 0.5). Here k is in the reciprocal axes of the conventional cell."]}, "run_times": {"relaxation_and_ground_state": ["The learned potential PET-MAD, first guess at the structure, which DFT may not use (7 atoms): 11 s on 4 vCPUs (AMD EPYC).", "r²SCAN single point, 2 runs (7 atoms): 13 s (60 k-points, spin-polarised) and 16 s (224 k-points) on 4 vCPUs (Intel Xeon).", "r²SCAN relaxation (7 atoms, 60 k-points, 5 steps): 14 s on 4 vCPUs (Intel Xeon).", "r²SCAN single point with band energies, 3 runs (7 atoms, 60 k-points): from 10 s (bands at 13 k-points) to 15 s (bands at 89 k-points) on 4 vCPUs (Intel Xeon), summing to 35 s.", "Together these used 5.9 vCPU-minutes."]}}